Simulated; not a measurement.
{"series": "Guests put into the same voids of amorphous Ru₅₀Ti₅₀, in which only the guest changes", "guest": "K", "host": "amorphous Ru₅₀Ti₅₀", "what": "One extra K atom, put in turn into each cell's roomiest void and the roomiest that lies 4.5 Å or more from that, and the lowest way that was found out of the place in which it comes to rest. That can be the site of a host atom, which it has pushed away. These are single hops, often uphill or with neighbours moving too, and not a path across the film.", "method": "Plane-wave PAW DFT in our DFT code, in neutral cells at the host's own lattice, with a Gaussian smearing of 0.1 eV and no vibrational terms. r²SCAN relaxed the atoms to about 0.025 eV/Å, and ran climbing-image elastic bands to 0.06, at the one k-point (¼, ¼, ¼) and without the program's default test that a top has only one unstable direction. Its energies are single points with a search for lower electronic states, on a shifted 2×2×2 mesh, with a smooth cutoff centred on 510 eV, and are extrapolated to no smearing. PBEsol and RPBE have the same structures, scaled to the host's volume in that functional, with no relaxation or search of their own, so a very low barrier can come out negative. They start from r²SCAN's state, or for a foreign guest from V to Ni afresh, with a moment on it.", "search": "The learned potential PET-MAD-S 1.6 let the guest fall, up to six times, to any lower state that it found within 2 Å or behind a barrier under 0.3 eV. It then pulled it in up to 16 directions until it rested in a well 2 Å or more away, and relaxed up to six of those paths. r²SCAN ran up to four of the lowest. From r²SCAN's start, another learned potential then made bands to up to 32 points around the guest, and r²SCAN ran up to three of the lowest. Where r²SCAN met a lower start, both searches proposed again from there, for up to six rounds in all. r²SCAN's lowest band from the last start that moves the guest 1.8 Å or more is given, with any that ends in a well preferred.", "definitions": "The solution energy is the cell's with the guest, less the host's and that of an atom of the guest's element. Where the host relaxed to a lower state once the guest was taken out, that state is the reference (host_settled_by_eV). The barrier is the path's top over its start, and the top over the element is the sum of those two. Any settling of the glass along the path counts in its top and end. An element's reference is its crystal, relaxed in each functional: body-centred cubic K. A rate is (kT/h) exp(−barrier/kT), with that prefactor assumed, for a guest that is already at the start. It ignores the hop back, and so is no rate of diffusion. Neighbours lie within 0.45 Å of the sum of the two covalent radii. Charges and volumes are Bader's, and are null where the program warned of unstable basins at or beside the guest, and for Be, whose charges proved erratic. Moments are Hirshfeld's, and in a host that is otherwise no magnet a small one on the cell alone may be an artefact. atoms_near lists those within 3.6 Å of the guest, by their x, y and z from it in Å. band is at the one k-point, and gives each image's distance of the guest from its start in Å, and its energy in eV. Of the other bands, an unfinished one was usually stopped as too high, so its top is no saddle, and one to no well ends under 0.05 eV below its top. band's_warnings are the program's own codes. estimated_change_at_a_relaxed_volume_eV comes from the pressures and the bulk modulus, and isn't included in any value.", "lab_check": "This missed its check. In 16 scored cases in glasses of metals alone, the main method's mean barrier was on average 48% from the measured activation energy of diffusion (Hahn et al., 1987; Dörner and Mehrer, 1991; Sharma et al., 1994; Faupel et al., 2003; Rigoni et al., 2024), and too low in all, where our mark was 20%. So these single hops' barriers and rates shouldn't be taken for those of long-range diffusion. Changes between guests in one glass were off by a mean of 0.18 eV, or 65% of their measured size, and 8 of the 8 over 0.3 eV had the right sign. Ag's mean barrier in CuZr was 32% over a doubtful measurement that we had set aside beforehand. No solution energy was checked.", "known_errors": "Sites differ, so in nitrides and carbides a case's mean solution energy has a standard error of about 0.24 eV (34% of its typical size), and its mean barrier one of 0.23 eV (18%). In other hosts those are 0.16 eV (26%) and 0.18 eV (16%). A missed path leaves a barrier too high, and a missed site leaves a solution energy too high and usually its barrier too low. A settling of the glass that no run exposed counts as binding, and leaves a solution energy too low. The later rounds of the search lowered the first round's top by over 0.1 eV in 161 of 791 voids. In 5% of hops the motion across the top is chiefly the host's, so the barrier of the guest's own step may differ. In 15 cases, a search twice as hard from another seed moved 90 solution energies by a mean of 0.24 eV (31% of their mean size): 22 down and 14 up by over 0.1 eV, and at worst by 2.0. It moved 88 barriers by a mean of 0.29 eV (22% of their mean size): 22 down and 24 up by over 0.1 eV, and at worst by 2.5. It moved those 15 cases' mean barriers by a mean of 0.16 eV (12% of their mean size). Going from the one k-point to the mesh moved 1309 barriers of voids and vacancies by a mean of 0.05 eV (5% of their mean size), and a 3×3×3 mesh then moved 16 voids' barriers by a mean of 0.02 eV (1% of their mean size). VASP's r²SCAN, on the same structures, differed from 23 barriers by a mean of 0.005 eV (0.5% of their mean size). The test of a top's order left 13 voids' barriers unchanged, 12 of them in metallic glasses. Three more, in trial cells of nitrides, gave no comparison, as the repeat found a lower start. No larger cell was tried.", "the_host": {"cells": "3 periodic cells with no surface, chosen from four or five for a low energy and no strong Bragg peak, though so small a cell can be partly ordered or demixed. Learned potentials quenched them from the melt (NEP89, under 1 GPa, at about 100 K/ps; PET-MAD-S 1.6 at about 100 and 2000 K/ps). The learned PET-MAD-S 1.6 annealed each briefly and kept whichever of 510 or more local disturbances, swaps of unlike atoms among them, lowered it, and r²SCAN relaxed it to about zero stress. Such a glass can still settle further, and a deposited film can be more porous, less pure or crystalline.", "atoms_in_a_cell": {"Ru": 50, "Ti": 50}, "in_r²SCAN_without_spin": {"density_g_cm3": 8.17, "one_cell's_rough_bulk_modulus_GPa": 200, "states_at_the_Fermi_level_per_eV_and_atom": 0.7, "mean_Bader_charges_e": {"Ru": -1.29, "Ti": 1.29}}}, "over_the_voids": {"solution_energy_eV": {"count": 5, "mean": {"r²SCAN": 4.19, "PBEsol": 4.1, "RPBE": 4.27}, "r²SCAN's_range": [3.27, 4.97], "r²SCAN's_standard_error": 0.27, "methods'_agreement_beyond_0.05_eV": {"on_each_member's_sign": {"agree": 5, "disagree": 0}, "on_each_pair's_order": {"agree": 9, "disagree": 0, "too_close_to_tell": 1}}}, "barrier_eV": {"count": 5, "mean": {"r²SCAN": 1.04, "PBEsol": 1.04, "RPBE": 0.94}, "r²SCAN's_range": [0.31, 1.59], "r²SCAN's_standard_error": 0.25, "methods'_agreement_beyond_0.05_eV": {"on_each_member's_sign": {"agree": 5, "disagree": 0}, "on_each_pair's_order": {"agree": 9, "disagree": 0, "too_close_to_tell": 1}}}, "top_over_the_element_eV": {"count": 5, "mean": {"r²SCAN": 5.23, "PBEsol": 5.14, "RPBE": 5.21}, "r²SCAN's_range": [4.37, 5.84], "r²SCAN's_standard_error": 0.25, "methods'_agreement_beyond_0.05_eV": {"on_each_member's_sign": {"agree": 5, "disagree": 0}, "on_each_pair's_order": {"agree": 10, "disagree": 0}}}}, "voids": [{"cell": 1, "solution_energy_eV": {"r²SCAN": 4.24, "PBEsol": 4.22, "RPBE": 4.32}, "barrier_eV": {"r²SCAN": 1.59, "PBEsol": 1.59, "RPBE": 1.46}, "top_over_the_element_eV": {"r²SCAN": 5.84, "PBEsol": 5.81, "RPBE": 5.78}, "end_over_start_eV": {"r²SCAN": 0.27, "PBEsol": 0.26, "RPBE": 0.17}, "log10_of_the_hop's_rate_per_s": {"100 °C": {"r²SCAN": -8.6, "PBEsol": -8.6, "RPBE": -6.8, "spread": 1.8}, "400 °C": {"r²SCAN": 1.2, "PBEsol": 1.2, "RPBE": 2.2, "spread": 1.0}}, "in_r²SCAN": {"start's_distance_from_the_void_Å": 2.5, "at_the_start": {"neighbours": {"Ru": {"count": 9, "shortest_Å": 2.92, "mean_Å": 3.34}, "Ti": {"count": 8, "shortest_Å": 2.55, "mean_Å": 3.15}}, "charge_e": 0.52, "volume_Å³": 15.0, "moment_μB": 0.0, "atoms_near": "Ti 1.81 0.07 -1.79; Ti -1.98 -0.86 1.81; Ru 0.65 -1.83 2.18; Ti -2.40 0.87 -1.59; Ru -0.73 2.82 -0.90; Ru -0.46 0.99 2.97; Ti -0.93 -1.90 -2.35; Ti 1.86 0.42 2.53; Ru -2.71 1.40 0.91; Ti 2.50 -2.05 0.35; Ru 1.64 2.68 1.33; Ru -3.28 -1.07 -0.32; Ru 2.18 2.49 -1.17; Ru 3.51 0.51 0.48"}, "host_atoms_displaced_over_1_Å_at_the_start": {"Ru": 4, "Ti": 2}, "rise_in_the_cell's_pressure_on_insertion_GPa": 3.86, "estimated_change_at_a_relaxed_volume_eV": {"solution_energy": -0.35, "barrier": -0.08}, "at_the_top": {"neighbours": {"Ru": {"count": 7, "shortest_Å": 2.66, "mean_Å": 3.02}, "Ti": {"count": 9, "shortest_Å": 2.57, "mean_Å": 3.48}}, "charge_e": 0.49, "volume_Å³": 14.3, "moment_μB": 0.0, "atoms_near": "Ti 1.24 2.22 0.36; Ru -0.29 -0.60 -2.57; Ru -1.13 0.61 2.32; Ti -1.25 -2.09 1.47; Ru 2.59 -1.27 -0.89; Ru -1.02 -2.66 -1.01; Ru 2.16 1.14 -1.80; Ru 1.21 -2.69 0.99; Ti -2.41 0.68 -1.99; Ti 0.98 -1.09 3.04; Ti -1.61 2.95 0.34"}, "moving_most_across_the_top": "Ti, 2.6 Å from the guest", "at_the_end": {"neighbours": {"Ru": {"count": 8, "shortest_Å": 2.81, "mean_Å": 3.19}, "Ti": {"count": 8, "shortest_Å": 2.89, "mean_Å": 3.33}}, "charge_e": 0.56, "volume_Å³": 15.4, "moment_μB": 0.0}, "jump_Å": 2.76, "neighbours_left_behind": 10, "other_atoms_that_moved_over_1_Å": ["Ti 3.3", "Ti 3.0"], "band": [[0.0, 0.0], [0.8, 0.44], [1.1, 0.59], [1.4, 0.87], [1.5, 0.89], [1.9, 1.13], [2.2, 1.49], [2.8, 1.64], [2.9, 1.36], [2.9, 0.59], [2.8, 0.34]], "other_bands'_tops_eV": ["1.68"], "moved_with_spin": false, "rise_in_the_cell's_pressure_from_start_to_top_GPa": 0.43}}, {"cell": 1, "solution_energy_eV": {"r²SCAN": 4.06, "PBEsol": 4.06, "RPBE": 4.12}, "barrier_eV": {"r²SCAN": 1.55, "PBEsol": 1.53, "RPBE": 1.39}, "top_over_the_element_eV": {"r²SCAN": 5.61, "PBEsol": 5.6, "RPBE": 5.51}, "end_over_start_eV": {"r²SCAN": 0.41, "PBEsol": 0.49, "RPBE": 0.38}, "log10_of_the_hop's_rate_per_s": {"100 °C": {"r²SCAN": -8.0, "PBEsol": -7.8, "RPBE": -5.9, "spread": 2.1}, "400 °C": {"r²SCAN": 1.6, "PBEsol": 1.7, "RPBE": 2.7, "spread": 1.1}}, "in_r²SCAN": {"start's_distance_from_the_void_Å": 3.0, "at_the_start": {"neighbours": {"Ru": {"count": 8, "shortest_Å": 2.97, "mean_Å": 3.25}, "Ti": {"count": 8, "shortest_Å": 2.87, "mean_Å": 3.24}}, "charge_e": 0.57, "volume_Å³": 15.4, "moment_μB": 0.0, "atoms_near": "Ti -2.08 0.25 -1.97; Ru -0.12 -1.78 -2.38; Ti -0.77 1.68 2.34; Ru 2.37 -0.33 -1.88; Ti 1.38 -1.82 2.06; Ru 1.83 -2.49 -0.42; Ru -0.80 -0.88 2.90; Ru -2.71 1.59 0.10; Ti 2.09 2.25 -1.06; Ti -0.96 3.04 -0.80; Ti 3.27 -0.35 0.56; Ru 1.80 0.74 2.71; Ti -1.94 -2.68 -0.68; Ru 1.24 3.15 1.17"}, "host_atoms_displaced_over_1_Å_at_the_start": {"Ru": 4, "Ti": 5}, "rise_in_the_cell's_pressure_on_insertion_GPa": 3.6, "estimated_change_at_a_relaxed_volume_eV": {"solution_energy": -0.3, "barrier": -0.12}, "at_the_top": {"neighbours": {"Ru": {"count": 8, "shortest_Å": 2.72, "mean_Å": 3.23}, "Ti": {"count": 9, "shortest_Å": 2.8, "mean_Å": 3.39}}, "charge_e": 0.55, "volume_Å³": 15.2, "moment_μB": 0.0, "atoms_near": "Ru 1.62 -0.59 2.10; Ti -1.45 1.77 -1.60; Ti 2.11 0.99 -1.86; Ru -2.92 0.03 -0.63; Ru 2.61 1.48 0.41; Ru -1.49 -2.38 1.22; Ti -2.07 0.33 2.30; Ti 1.06 -2.92 0.92; Ru 0.60 -1.40 -2.87; Ru -2.08 2.43 0.91; Ti 3.36 -0.87 0.46; Ti -1.06 -3.14 -1.28; Ti -2.00 -0.95 -2.80"}, "moving_most_across_the_top": "Ru, 3.0 Å from the guest", "at_the_end": {"neighbours": {"Ru": {"count": 8, "shortest_Å": 2.88, "mean_Å": 3.32}, "Ti": {"count": 9, "shortest_Å": 2.89, "mean_Å": 3.45}}, "charge_e": 0.6, "volume_Å³": 16.4, "moment_μB": 0.0}, "jump_Å": 2.12, "neighbours_left_behind": 5, "other_atoms_that_moved_over_1_Å": ["Ti 2.8", "Ru 2.8", "Ti 2.8", "Ru 1.6", "Ti 1.5", "Ti 1.4", "Ti 1.4", "Ru 1.4", "Ru 1.2", "Ti 1.2", "Ru 1.0"], "band": [[0.0, 0.0], [0.5, 0.76], [0.7, 1.33], [0.9, 0.86], [1.0, 0.33], [0.9, 0.14], [1.2, 0.86], [1.6, 1.42], [1.8, 1.31], [1.9, 0.88], [2.1, 0.31]], "other_bands'_tops_eV": ["2.03 (unfinished)"], "moved_with_spin": false, "rise_in_the_cell's_pressure_from_start_to_top_GPa": 0.65}}, {"cell": 2, "doubts": ["Some of these results are doubtful; see the notes after them."], "solution_energy_eV": {"r²SCAN": 4.38, "PBEsol": 4.17, "RPBE": 4.45}, "barrier_eV": {"r²SCAN": 0.66, "PBEsol": 0.73, "RPBE": 0.6}, "top_over_the_element_eV": {"r²SCAN": 5.03, "PBEsol": 4.9, "RPBE": 5.06}, "end_over_start_eV": {"r²SCAN": 0.61, "PBEsol": 0.73, "RPBE": 0.63}, "log10_of_the_hop's_rate_per_s": {"100 °C": {"r²SCAN": 4.0, "PBEsol": 3.0, "RPBE": 4.7, "spread": 1.7}, "400 °C": {"r²SCAN": 8.2, "PBEsol": 7.7, "RPBE": 8.6, "spread": 0.9}}, "host_settled_by_eV": {"r²SCAN": 0.67}, "in_r²SCAN": {"start's_distance_from_the_void_Å": 1.1, "at_the_start": {"neighbours": {"Ru": {"count": 7, "shortest_Å": 2.78, "mean_Å": 3.08}, "Ti": {"count": 8, "shortest_Å": 2.5, "mean_Å": 3.23}}, "charge_e": 0.46, "volume_Å³": 14.3, "moment_μB": 0.0, "atoms_near": "Ti 0.69 -2.05 -1.25; Ti -1.05 -0.07 2.35; Ru -1.70 2.05 0.77; Ru 1.76 0.57 -2.11; Ru -0.86 -0.48 -2.76; Ru 2.32 1.79 0.07; Ru -0.13 2.61 -1.71; Ti 1.80 -1.37 2.18; Ti -3.10 -0.64 0.08; Ru 1.06 1.69 2.54; Ti 0.48 3.40 0.72"}, "host_atoms_displaced_over_1_Å_at_the_start": {"Ru": 1}, "rise_in_the_cell's_pressure_on_insertion_GPa": 2.97, "estimated_change_at_a_relaxed_volume_eV": {"solution_energy": -0.24, "barrier": -0.07}, "at_the_top": {"neighbours": {"Ru": {"count": 10, "shortest_Å": 2.86, "mean_Å": 3.51}, "Ti": {"count": 8, "shortest_Å": 2.54, "mean_Å": 3.17}}, "charge_e": 0.52, "volume_Å³": 15.3, "moment_μB": 0.0, "atoms_near": "Ti 1.91 -1.07 -1.28; Ti 0.18 1.09 2.35; Ti -2.63 0.85 0.01; Ru 0.22 0.35 -2.83; Ru -0.75 2.92 0.67; Ti 0.73 -2.61 1.59; Ru -2.41 -0.17 -2.24; Ru -1.88 -1.66 2.16; Ti -0.74 -2.10 -2.71; Ti -1.49 2.52 -2.00; Ti 2.79 -0.43 2.21; Ru 0.79 -3.39 -0.90"}, "moving_most_across_the_top": "the guest", "at_the_end": {"neighbours": {"Ru": {"count": 9, "shortest_Å": 3.0, "mean_Å": 3.33}, "Ti": {"count": 8, "shortest_Å": 2.57, "mean_Å": 3.11}}, "charge_e": 0.49, "volume_Å³": 14.4, "moment_μB": 0.0}, "jump_Å": 2.02, "neighbours_left_behind": 6, "other_atoms_that_moved_over_1_Å": ["Ru 1.5"], "band": [[0.0, 0.0], [0.4, 0.08], [0.8, 0.32], [1.0, 0.53], [1.4, 0.62], [1.7, 0.59], [1.9, 0.57], [2.0, 0.51]], "other_bands'_tops_eV": ["0.64", "1.72", "1.16 (unfinished)"], "proposed_paths_that_gave_no_band": 1, "moved_with_spin": false, "rise_in_the_cell's_pressure_from_start_to_top_GPa": 0.42}, "notes_on_the_results": {"doubts": ["The host settled by 0.7 eV around this guest, so its cell is no longer quite the one that other guests met."]}}, {"cell": 2, "no_barrier": "The cell has largely crystallised around this guest, so this place gives no value."}, {"cell": 3, "solution_energy_eV": {"r²SCAN": 3.27, "PBEsol": 3.17, "RPBE": 3.46}, "barrier_eV": {"r²SCAN": 1.1, "PBEsol": 1.09, "RPBE": 0.98}, "top_over_the_element_eV": {"r²SCAN": 4.37, "PBEsol": 4.25, "RPBE": 4.44}, "end_over_start_eV": {"r²SCAN": 0.41, "PBEsol": 0.65, "RPBE": 0.37}, "log10_of_the_hop's_rate_per_s": {"100 °C": {"r²SCAN": -1.9, "PBEsol": -1.8, "RPBE": -0.3, "spread": 1.6}, "400 °C": {"r²SCAN": 4.9, "PBEsol": 5.0, "RPBE": 5.8, "spread": 0.9}}, "in_r²SCAN": {"start's_distance_from_the_void_Å": 1.6, "at_the_start": {"neighbours": {"Ru": {"count": 8, "shortest_Å": 2.69, "mean_Å": 3.43}, "Ti": {"count": 10, "shortest_Å": 2.72, "mean_Å": 3.3}}, "charge_e": 0.49, "volume_Å³": 15.0, "moment_μB": 0.0, "atoms_near": "Ru 0.22 -2.51 0.95; Ti 0.13 2.24 1.54; Ti -2.32 1.33 -0.89; Ti 2.34 -0.37 -1.52; Ti -2.65 -0.66 1.16; Ru 1.69 2.30 -0.89; Ru 0.37 0.48 -3.05; Ti -1.52 -1.76 -2.11; Ti 1.65 -1.06 2.56; Ti 3.15 1.17 1.05; Ru -2.59 1.83 1.59"}, "host_atoms_displaced_over_1_Å_at_the_start": {"Ru": 1, "Ti": 4}, "rise_in_the_cell's_pressure_on_insertion_GPa": 2.92, "estimated_change_at_a_relaxed_volume_eV": {"solution_energy": -0.2, "barrier": -0.08}, "at_the_top": {"neighbours": {"Ru": {"count": 6, "shortest_Å": 2.85, "mean_Å": 3.22}, "Ti": {"count": 9, "shortest_Å": 2.76, "mean_Å": 3.23}}, "charge_e": 0.47, "volume_Å³": 14.9, "moment_μB": 0.0, "atoms_near": "Ti -1.32 -0.77 2.30; Ti 0.47 2.06 1.80; Ti 2.45 -0.71 -1.17; Ti -2.73 0.70 0.17; Ru 1.88 2.07 -0.55; Ru 0.57 0.22 -2.80; Ti -1.40 -2.02 -1.65; Ru 0.47 -2.65 1.24; Ru -0.85 3.35 -0.19; Ru -2.12 0.26 -2.72"}, "moving_most_across_the_top": "Ti, 2.8 Å from the guest", "at_the_end": {"neighbours": {"Ru": {"count": 9, "shortest_Å": 2.76, "mean_Å": 3.29}, "Ti": {"count": 9, "shortest_Å": 2.72, "mean_Å": 3.24}}, "charge_e": 0.53, "volume_Å³": 14.6, "moment_μB": 0.0}, "jump_Å": 2.0, "neighbours_left_behind": 7, "other_atoms_that_moved_over_1_Å": ["Ti 2.4", "Ti 1.9", "Ru 1.1"], "band": [[0.0, 0.0], [0.1, 0.26], [0.2, 0.62], [0.4, 0.93], [0.5, 1.07], [0.8, 0.92], [1.2, 0.77], [1.6, 0.58], [1.9, 0.48], [2.0, 0.47], [2.0, 0.32]], "other_bands'_tops_eV": ["1.80 (unfinished)"], "proposed_paths_that_gave_no_band": 1, "moved_with_spin": false, "rise_in_the_cell's_pressure_from_start_to_top_GPa": 0.54}}, {"cell": 3, "took_the_site_of_a_host_atom": "Ru", "solution_energy_eV": {"r²SCAN": 4.97, "PBEsol": 4.87, "RPBE": 5.02}, "barrier_eV": {"r²SCAN": 0.31, "PBEsol": 0.25, "RPBE": 0.25}, "top_over_the_element_eV": {"r²SCAN": 5.27, "PBEsol": 5.12, "RPBE": 5.27}, "end_over_start_eV": {"r²SCAN": 0.1, "PBEsol": 0.06, "RPBE": 0.09}, "log10_of_the_hop's_rate_per_s": {"100 °C": {"r²SCAN": 8.8, "PBEsol": 9.6, "RPBE": 9.5, "spread": 0.8}, "400 °C": {"r²SCAN": 10.9, "PBEsol": 11.3, "RPBE": 11.3, "spread": 0.4}}, "in_r²SCAN": {"start's_distance_from_the_void_Å": 2.2, "at_the_start": {"neighbours": {"Ru": {"count": 6, "shortest_Å": 2.72, "mean_Å": 3.06}, "Ti": {"count": 8, "shortest_Å": 2.58, "mean_Å": 3.04}}, "charge_e": 0.44, "volume_Å³": 14.1, "moment_μB": 0.0, "atoms_near": "Ti 2.38 -0.54 -0.85; Ti -2.35 1.22 -0.42; Ru -1.96 -1.52 -1.13; Ti 1.48 1.21 2.05; Ru 1.97 -1.29 1.69; Ti -0.22 0.10 -3.00; Ru -0.74 2.95 0.57; Ru -0.86 -2.12 2.10; Ru -0.45 2.35 -2.10; Ti 0.24 -3.19 0.09; Ti -1.35 0.95 2.81; Ti -2.83 -1.04 1.34; Ru 0.35 -2.27 -2.45; Ti 1.71 3.04 -0.36"}, "host_atoms_displaced_over_1_Å_at_the_start": {"Ru": 1, "Ti": 1}, "rise_in_the_cell's_pressure_on_insertion_GPa": 3.39, "estimated_change_at_a_relaxed_volume_eV": {"solution_energy": -0.27, "barrier": 0.01}, "at_the_top": {"neighbours": {"Ru": {"count": 8, "shortest_Å": 2.9, "mean_Å": 3.3}, "Ti": {"count": 8, "shortest_Å": 2.45, "mean_Å": 3.06}}, "charge_e": 0.45, "volume_Å³": 14.2, "moment_μB": 0.0, "atoms_near": "Ti 1.88 -1.51 -0.41; Ti 0.80 0.51 2.48; Ti -2.76 0.60 -0.16; Ti -0.86 -0.40 -2.69; Ru -1.08 1.92 -1.89; Ru -1.30 2.57 0.79; Ti 1.11 2.79 -0.07; Ru -1.27 -1.84 2.04; Ru 1.49 -1.89 2.07; Ru -2.50 -1.94 -0.72; Ru -0.24 -2.76 -2.15; Ti 1.92 1.34 -2.61; Ti -0.35 -3.50 0.27"}, "moving_most_across_the_top": "the guest", "at_the_end": {"neighbours": {"Ru": {"count": 10, "shortest_Å": 2.92, "mean_Å": 3.46}, "Ti": {"count": 7, "shortest_Å": 2.5, "mean_Å": 2.96}}, "charge_e": 0.47, "volume_Å³": 14.6, "moment_μB": 0.0, "cell's_moment_μB": 0.5}, "jump_Å": 2.07, "neighbours_left_behind": 5, "other_atoms_that_moved_over_1_Å": ["Ru 1.1"], "band": [[0.0, 0.0], [0.1, 0.07], [0.2, 0.18], [0.5, 0.25], [0.8, 0.28], [1.0, 0.28], [1.2, 0.21], [1.5, 0.12], [1.9, 0.05], [2.0, 0.07], [2.1, 0.09]], "band's_warnings": ["neb_end_point"], "other_bands'_tops_eV": ["0.98 (unfinished)"], "proposed_paths_that_gave_no_band": 2, "moved_with_spin": false, "rise_in_the_cell's_pressure_from_start_to_top_GPa": -0.08}}], "run_times": ["a search for paths on the learned potential PET-MAD-S 1.6 (101 atoms): 6,178 s on 16 vCPUs (AMD EPYC).", "r²SCAN relaxations and elastic bands in our DFT code, for a guest in a void, 9 runs (101 atoms): 32 to 120 s each on one H100.", "searches for saddles and their ends with a learned potential, and not DFT, 6 runs (101 atoms): 4 to 39 s each on one shared H100.", "searches for lower electronic states, and single points in r²SCAN, PBEsol and RPBE, in our DFT code, 9 runs (100 to 101 atoms): 43 to 198 s each on one H100.", "a search for paths on the learned potential PET-MAD-S 1.6 (101 atoms): 1,836 s on 4 vCPUs (AMD EPYC).", "r²SCAN relaxation of an element's crystal in our DFT code (1 atoms): 8 s on 8 vCPUs (AMD EPYC).", "PBEsol relaxation of an element's crystal in our DFT code (1 atoms): 7 s on 8 vCPUs (AMD EPYC).", "RPBE relaxation of an element's crystal in our DFT code (1 atoms): 8 s on 8 vCPUs (AMD EPYC).", "searches for lower electronic states, and single points in r²SCAN, PBEsol and RPBE, in our DFT code, 2 runs (100 atoms): 41 to 43 s each on one H200."]}